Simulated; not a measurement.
{"formula": "AgWSbO6", "space_group": "P-31c", "property": "electric field gradients and quadrupole couplings", "method": {"name": "r²SCAN", "program": "dft", "known_error": "In our tests on 74 crystals, 83 quadrupole couplings of various elements lay typically 10% from the measured ones, and within 25% four times in five, though small ones can be far off."}, "notes": ["The gradients are for atoms at rest. Vzz is the tensor's principal value of largest size. A coupling is the size of eQVzz/h, for the isotope's tabulated quadrupole moment Q (Stone, IAEA, INDC(NDS)-0833, 2021).", "Spin–orbit coupling is left out, which can move the gradients at and beside W and Sb. In our tests it moved some heavy elements' by next to nothing, and Bi's in Bi₂Se₃ by over half.", "We haven't compared a gradient at W with measurement, so the known error doesn't cover it.", "The remaining notes are on the crystal's structure and ground state.", "r²SCAN puts Cu's and Ag's filled d levels too high, so such a compound's gap is typically 0.8 to 1.5 eV too narrow, and can close."], "structure": {"cell": {"a": 5.274, "c": 10.08}, "sites": [["Ag", "2b", 0, 0, 0], ["W", "2c", "1/3", "2/3", 0.25], ["Sb", "2d", "2/3", "1/3", 0.25], ["O", "12i", 0.0087, 0.3894, 0.1432]], "relaxed_in": "r²SCAN", "starting_structure": "a calculated one from the Alexandria database"}, "values": {"sites": {"Ag": {"Vzz_1e21_V_per_m2": 1.42, "asymmetry": 0.0}, "W": {"Vzz_1e21_V_per_m2": 9.8, "asymmetry": 0.0}, "Sb": {"Vzz_1e21_V_per_m2": 1.79, "asymmetry": 0.0, "Vzz_axis": "along c", "isotope": "121Sb", "quadrupole_coupling_size_MHz": 23.5, "highest_NQR_line_MHz": 7.06}, "O": {"Vzz_1e21_V_per_m2": 5.29, "asymmetry": 0.76, "isotope": "17O", "quadrupole_coupling_size_MHz": 3.27, "highest_NQR_line_MHz": 0.901}}}, "ground_state": {"method": "r²SCAN", "program": "dft", "energy_above_hull_meV_per_atom": 109, "magnetic_order": "none"}, "notes_on_the_results": {"notes": ["By Löwdin's projections, Sb's p orbital along the axis of Vzz holds 0.56 electrons, and the two across it 0.58 each on average. These counts move charge from anions to cations, so they compare only between sites with like neighbours, and to about 0.03 electron. In our tests an imbalance of under 0.2 electron followed the gradient poorly."]}, "run_times": {"this_property": ["r²SCAN single point with electric field gradients (18 atoms, 196 k-points): 16 s on 4 vCPUs (AMD EPYC).", "r²SCAN single point (18 atoms, 196 k-points): 21 s on 4 vCPUs (AMD EPYC).", "Together these used 2.5 vCPU-minutes."]}}